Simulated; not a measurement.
{"formula": "MnSc2Se2S2", "space_group": "Cm", "property": "phonon spectrum", "method": {"name": "harmonic phonons by finite displacements in r²SCAN", "program": "The DFT code for the forces and phonopy 4.13 for the interpolation, with our own scripts for the force constants and sums", "known_error": "In our tests of r²SCAN on magnetic insulators, mostly with a U, the highest optical frequency at Γ, without any longitudinal shift, was typically 1% from the measured one and at worst 35% (17 crystals), and the entropy, which lacks the spins' part, up to 22% too low (4)."}, "notes": ["The force constants are from frozen waves at 16 distinct wavevectors, on a superlattice that is at least 13 Å across.", "The LO–TO splitting is from Born charges and ε∞ found by perturbation theory with PBEsol+U, on the crystal as relaxed in PBEsol+U, with a U of 3.9 eV on Mn, so the longitudinal modes and the highest frequency are less sure than the rest.", "The optical frequencies at Γ are without the shift of the longitudinal modes.", "The sums over the modes are given whether or not the crystal survives to each temperature, and leave out anharmonicity, thermal expansion and the spins' part.", "An instability between the calculated wavevectors could be missed, as could a weak one to a uniform strain.", "The Debye temperature is that of a Debye spectrum with the same mean frequency, and can lie far from the usual one, which rests on the sound waves.", "The dispersion's lines are in the reciprocal axes of the conventional cell, and run from Γ up to the wave that doubles the primitive cell. A point with * is interpolated, which is least sure for the lowest branches, and can make a real mode imaginary. At ζ = 0 the longitudinal modes have their shift for that direction.", "Wavevectors q are in the reciprocal axes of the conventional cell.", "The remaining notes are on the crystal's structure and ground state.", "r²SCAN can choose the wrong magnetic order, or give one to a crystal that really has none."], "caution": "The crystal's structure or ground state is in some doubt; see the notes after the results.", "values": {"has_imaginary_modes": false, "highest_frequency_cm-1": 361, "optical_frequencies_at_gamma_cm-1": [84, 115, 121, 138, 139, 142, 163, 166, 186, 188, 199, 211, 227, 250, 268, 291, 297, 328], "highest_longitudinal_frequency_at_gamma_cm-1": 357, "frequencies_at_zone_boundary_cm-1": {"q = (1, 0, 0)": [51, 62, 73, 84, 103, 124, 133, 133, 155, 159, 173, 187, 192, 199, 216, 224, 249, 265, 292, 310, 360], "q = (1, 0, 1/2)": [51, 54, 87, 94, 103, 108, 116, 139, 141, 176, 182, 184, 194, 204, 229, 250, 252, 268, 277, 319, 339], "q = (0, 0, 1/2)": [62, 68, 79, 93, 113, 121, 124, 137, 148, 164, 175, 182, 186, 204, 231, 250, 253, 268, 269, 318, 358], "q = (1/2, 1/2, 1/2)": [88, 104, 110, 114, 123, 137, 141, 153, 154, 166, 170, 197, 203, 205, 221, 249, 258, 276, 282, 303, 318], "q = (1/2, 1/2, 0)": [90, 102, 110, 117, 130, 132, 150, 156, 161, 171, 173, 200, 219, 226, 231, 243, 251, 270, 279, 299, 310]}, "dispersion_cm-1": {"(ζ, 0, 0)": {"ζ = 0": [0, 0, 0, 84, 117, 121, 138, 140, 143, 166, 174, 186, 199, 211, 214, 230, 250, 270, 291, 300, 351], "ζ = 1/4*": [17, 18, 35, 83, 116, 121, 136, 138, 144, 166, 175, 186, 199, 208, 216, 229, 250, 268, 291, 302, 354], "ζ = 1/2": [33, 36, 66, 80, 109, 122, 133, 136, 145, 164, 178, 186, 199, 201, 216, 227, 250, 267, 291, 306, 358], "ζ = 3/4*": [45, 53, 76, 89, 97, 123, 134, 134, 150, 160, 178, 187, 194, 199, 216, 225, 249, 265, 292, 309, 360], "ζ = 1": [51, 62, 73, 84, 103, 124, 133, 133, 155, 159, 173, 187, 192, 199, 216, 224, 249, 265, 292, 310, 360]}, "(0, ζ, 0)": {"ζ = 0": [0, 0, 0, 86, 115, 122, 139, 141, 142, 163, 166, 188, 190, 211, 227, 228, 267, 291, 297, 321, 328], "ζ = 1/4": [56, 66, 101, 103, 121, 131, 139, 146, 157, 160, 181, 189, 212, 216, 227, 248, 259, 272, 283, 306, 330], "ζ = 1/2": [92, 101, 108, 119, 129, 132, 149, 157, 163, 167, 175, 199, 219, 224, 233, 244, 251, 270, 278, 298, 311], "ζ = 3/4": [80, 87, 91, 100, 116, 138, 144, 149, 157, 163, 178, 188, 210, 219, 226, 243, 253, 272, 281, 299, 324], "ζ = 1": [51, 62, 73, 84, 103, 124, 133, 133, 155, 159, 173, 187, 192, 199, 216, 224, 249, 265, 292, 310, 360]}, "(0, 0, ζ)": {"ζ = 0": [0, 0, 0, 84, 117, 121, 138, 139, 142, 163, 168, 186, 191, 199, 224, 250, 260, 269, 296, 305, 357], "ζ = 1/8*": [23, 23, 39, 84, 114, 120, 136, 138, 143, 164, 170, 185, 191, 200, 225, 250, 258, 266, 296, 306, 357], "ζ = 1/4*": [43, 44, 72, 83, 108, 118, 133, 137, 143, 164, 175, 184, 190, 202, 229, 250, 252, 262, 291, 311, 358], "ζ = 3/8*": [58, 60, 81, 89, 113, 115, 128, 137, 146, 165, 177, 182, 186, 204, 231, 250, 252, 262, 280, 316, 358], "ζ = 1/2": [62, 68, 79, 93, 113, 121, 124, 137, 148, 164, 175, 182, 186, 204, 231, 250, 253, 268, 269, 318, 358]}}, "density_of_states": {"bin_width_cm-1": 20, "percent_of_modes": [0, 0, 2, 4, 8, 9, 10, 11, 9, 6, 9, 6, 8, 6, 5, 5, 2, 1, 0]}, "mean_frequency_cm-1": 185, "mean_frequency_by_element_cm-1": {"Mn": 129, "Sc": 208, "Se": 145, "S": 231}, "debye_temperature_of_the_mean_frequency_K": 356, "widest_gap_cm-1": 0, "zero_point_energy_meV_per_atom": 34.5, "vibrational_free_energy_meV_per_atom": {"50 K": 34, "100 K": 31, "200 K": 14, "298 K": -13, "600 K": -139, "1000 K": -365}, "vibrational_entropy_J_per_K_mol_atoms": {"50 K": 2.5, "100 K": 9.5, "200 K": 22.1, "298 K": 31.0, "600 K": 47.7, "1000 K": 60.3}, "isochoric_heat_capacity_J_per_K_mol_atoms": {"50 K": 5.8, "100 K": 14.5, "200 K": 21.2, "298 K": 23.1, "600 K": 24.5, "1000 K": 24.8}, "isochoric_specific_heat_at_298_K_J_per_g_K": 0.441, "mean_on_site_force_constant_N_per_m": {"Mn": 63, "Sc": 130, "Se": 111, "S": 108}, "rms_displacement_along_one_axis_at_298_K_Å": {"Mn": 0.112, "Sc": 0.089, "Se": 0.086, "S": 0.088}, "rms_displacement_along_one_axis_at_0_K_Å": {"Mn": 0.053, "Sc": 0.047, "Se": 0.041, "S": 0.051}, "rms_displacement_by_axis_at_298_K_Å": {"Mn": {"a": 0.108, "b": 0.12, "c": 0.12}, "Sc": {"a": 0.092, "b": 0.087, "c": 0.085}, "Se": {"a": 0.088, "b": 0.085, "c": 0.085}, "S": {"a": 0.09, "b": 0.088, "c": 0.085}}}, "structure": {"cell": {"a": 13.877, "b": 3.757, "c": 6.545, "beta": 117.58}, "sites": [["Mn", "2a", 0, 0, 0], ["Sc", "2a", 0.262, 0, 0.3071], ["Sc", "2a", 0.7312, 0, 0.7543], ["Se", "2a", 0.1135, 0, 0.4644], ["Se", "2a", 0.369, 0, 0.053], ["S", "2a", 0.6335, 0, 0.0099], ["S", "2a", 0.867, 0, 0.5789]], "relaxed_in": "r²SCAN", "starting_structure": "a calculated one, made by putting other elements into a structure from the Materials Project or the Crystallography Open Database and relaxing it with the learned potential PET-OMat"}, "ground_state": {"method": "r²SCAN", "program": "dft", "energy_above_hull_meV_per_atom": 32, "magnetic_order": "antiferromagnetic"}, "notes_on_the_results": {"notes": ["The zone's boundary is listed only where a wave doubles the cell. The softest mode there has 48% of its kinetic energy on Se, 35% on Sc and 16% on S, and moves the atoms mostly along b.", "The spectrum has no gap wider than 6 cm⁻¹.", "The forces are those of its calculated antiferromagnetic order at 0 K.", "The remaining notes are on the crystal's structure and ground state.", "Without a U, the gap in r²SCAN of a compound with moments on an open d shell can be several times too narrow."]}, "run_times": {"this_property": ["r²SCAN single point, 249 runs (spin-polarised): from 14 s (14 atoms, 96 k-points) to 7.2 min (56 atoms, 24 k-points) on 16 vCPUs, summing to 7.3 h.", "PBEsol+U single point (14 atoms, 30 k-points, spin-polarised): 12 s on 4 vCPUs (AMD EPYC).", "PBEsol+U single point, 2 runs (14 atoms, spin-polarised): 13 s (120 k-points) and 16 s (192 k-points) on 16 vCPUs (AMD EPYC).", "PBEsol+U relaxation, 2 runs (14 atoms, spin-polarised): 10 s (72 k-points, 2 steps) and 14 s (30 k-points, 6 steps) on 16 vCPUs (AMD EPYC).", "PBEsol+U single point with band energies, 2 runs (14 atoms, 120 k-points, spin-polarised): 18 s (bands at 32 k-points) and 33 s (bands at 129 k-points) on 16 vCPUs.", "PBEsol+U DFPT permittivity and Born charges with their ground state (14 atoms, 84 k-points, 180-point k-mesh for the density and further k-points of its own for the field's response, spin-polarised): 3.0 min on 16 vCPUs (AMD EPYC).", "phonopy, phonon spectrum and thermal properties from given force constants (7 atoms): 3 s on 4 vCPUs (Intel Xeon).", "phonopy, phonon density of states from given force constants (7 atoms): 2 s on 4 vCPUs (Intel Xeon).", "phonopy, phonon dispersion from given force constants (7 atoms): 2 s on 4 vCPUs (Intel Xeon).", "Together these used 118 vCPU-hours."]}}